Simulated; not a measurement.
{"formula": "Ca2Pt3Cu", "space_group": "P6_3/mmc", "property": "orbital make-up of the electronic states", "method": {"name": "r²SCAN, with Löwdin's projections of the states", "program": "our DFT code", "known_error": "In our tests on 61 crystals, our DFT code and VASP agreed within 0.05 eV on a centre and 1 point on a share nine times in ten, but another choice of orbitals often changes a share by 10 to 60% of itself, and typically moves a centre by 0.1 eV, or by 0.3 for an early metal's d and 0.7 for a metal's p."}, "notes": ["Our DFT code projects the states on free atoms' orbitals, made orthogonal by Löwdin's method, and our own script averages over energy, so counts and shares are approximate.", "A shell's centre is the mean energy of the middle 80% of its filled states, over all its element's atoms, and its marks are the means around their 10% and 90% points. Its count includes its share of the bonds, so a formally empty shell has one too.", "Energies are from the Fermi level, and states are counted down to −12 eV. A shell may have gaps between its marks, so its centre is a mean and needn't be a level. Weight in a distant band can pull a mark far out, and the centre too.", "Densities of states are of both spins, and are converged to about 5%, except beside narrow peaks and in dips. Those at the Fermi level are averaged over about 0.1 eV, so beside a steep edge they take in its tail.", "The rest of the states lies in shells that aren't named, such as most elements' outer s, or in no orbital, as between the atoms. Most metals' empty p shells aren't projected on, so their neighbours' counts and shares take in part of that weight.", "The empty d shell of Ca is projected on for the shares, and not for the counts.", "The d shell of Ca is wide enough to take in part of the neighbours' states, so its weight at the Fermi level can be too high.", "These states are calculated without spin–orbit coupling, which would split Pt 5d."], "structure": {"cell": {"a": 5.47, "c": 8.384}, "sites": [["Ca", "4f", "1/3", "2/3", 0.0636], ["Pt", "6h", 0.8329, 0.6658, 0.25], ["Cu", "2a", 0, 0, 0]], "relaxed_in": "r²SCAN", "starting_structure": "a calculated one from the Alexandria database"}, "values": {"filled_shells": {"Pt 5d": {"electrons_per_atom": 9.3, "centre_eV": -3.24, "lower_mark_eV": -5.1, "upper_mark_eV": -1.3}, "Cu 3d": {"electrons_per_atom": 9.8, "centre_eV": -2.74, "lower_mark_eV": -4.2, "upper_mark_eV": -1.5}}, "states_at_the_fermi_level_per_eV_per_atom": 0.44, "mean_states_per_eV_per_atom_in_ranges_from_the_fermi_level": {"−1.5 to 0 eV": 0.64, "−0.3 to 0 eV": 0.5, "0 to 0.3 eV": 0.46, "0 to 1.5 eV": 0.4}, "shares_at_the_fermi_level_percent": {"Pt 5d": 38, "Ca 3d": 20, "Cu 3d": 6, "the rest": 36}, "states_at_the_fermi_level_per_eV_per_atom_of_its_element": {"Ca 3d": 0.26, "Pt 5d": 0.34, "Cu 3d": 0.15}}, "ground_state": {"method": "r²SCAN", "program": "our DFT code", "energy_above_hull_meV_per_atom": 25, "magnetic_order": "none"}, "notes_on_the_results": {"notes": ["Within 1.5 eV of the Fermi level the density of states, per eV and atom and averaged over about 0.1 eV, is highest (1.28) at −1.05 eV. Within 1.5 eV of the Fermi level it is lowest (0.22) at −0.60 eV.", "The remaining notes are on the crystal's structure and ground state.", "The crystal lies 25 meV per atom above another structure of this formula, one built by analogy with a form of Ca₂Ni₃Cu, in space group R-3m."]}, "run_times": {"this_property": ["Our DFT code, r²SCAN single point with density of states, 2 runs (12 atoms, 320 k-points, 1,568-point k-mesh for the density of states): 33 s each on 16 vCPUs (Intel Xeon).", "Of these, the runs added for the analysis of the shells (methods run: r²SCAN) used 8.8 vCPU-minutes.", "Of these, the runs added for the analysis of the Fermi level (methods run: r²SCAN) used 8.8 vCPU-minutes.", "A calculation may also rest on runs that weren't added for it."]}}